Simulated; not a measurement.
{"formula": "HfP2O7", "space_group": "P2_1/c", "property": "Bader charges", "method": {"name": "r²SCAN, with Bader's analysis of the density", "program": "our DFT code", "known_error": "In our tests on over 100 crystals, our DFT code's and VASP's mean charges of an element differed by 0.01 e in the median, and by about 0.3 e at most, in perchlorates, where our DFT code's match a calculation with all the electrons."}, "notes": ["Sites are numbered by element in the order of the structure's list, and are given only where an element's atoms differ by 0.05 e or more.", "A Bader charge is not an oxidation state: in a salt it's usually smaller, and in an alloy it also counts how the atoms share the space.", "Our own script averages the atoms' charges, and gives any maximum of the density on a bond between two like atoms of a non-metal or metalloid to those atoms.", "The values leave out spin–orbit coupling.", "The remaining notes are on the crystal's structure and ground state.", "The gap in r²SCAN is typically 20 to 30% too narrow, by our tests."], "caution": "The crystal's structure or ground state is in some doubt; see the notes after the results.", "structure": {"cell": {"a": 5.36, "b": 12.884, "c": 10.101, "beta": 122.06}, "sites": [["Hf", "4e", 0.1001, 0.1485, 0.3408], ["P", "4e", 0.3165, 0.6896, 0.5678], ["P", "4e", 0.4262, 0.0267, 0.6949], ["O", "4e", 0.1145, 0.6763, 0.3936], ["O", "4e", 0.1771, 0.7457, 0.1367], ["O", "4e", 0.1775, 0.525, 0.1996], ["O", "4e", 0.3187, 0.1147, 0.5778], ["O", "4e", 0.3585, 0.575, 0.6359], ["O", "4e", 0.3874, 0.0511, 0.3268], ["O", "4e", 0.3827, 0.2296, 0.8867]], "relaxed_in": "r²SCAN", "starting_structure": "a calculated one from the Materials Project"}, "values": {"mean_charges_e": {"Hf": 2.88, "P": 3.92, "O": -1.53}, "charges_of_unlike_sites_e": {"O1": -1.52, "O2": -1.52, "O3": -1.52, "O4": -1.52, "O5": -1.6, "O6": -1.52, "O7": -1.52}, "mean_basin_volumes_Å3": {"Hf": 9.8, "P": 2.8, "O": 17.0}}, "ground_state": {"method": "r²SCAN", "program": "our DFT code", "energy_above_hull_meV_per_atom": 0, "magnetic_order": "none"}, "notes_on_the_results": {"notes": ["The basins leave out 9% of the cell, where the density is under 0.001 electrons per bohr³.", "The remaining notes are on the crystal's structure and ground state.", "Learned potentials relaxed some other structures of this formula and put them higher, and DFT didn't calculate them, so one may still be lower."]}, "run_times": {"this_property": ["Our DFT code, r²SCAN single point with Bader charges (40 atoms, 60 k-points): 60 s on 16 vCPUs (Intel Xeon)."]}}